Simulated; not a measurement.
{"material": "amorphous SiO₂/largely crystalline HfO₂ with an oxide layer of 75% Li and 25% Mo", "family": "dipole layers between amorphous silica and largely crystalline hafnia", "design": {"dopant": "Mo", "codopant": "Li", "share": 75}, "added_cations_1e14_per_cm2": {"Li": 5.44, "Mo": 1.81}, "method": "Learned potentials made this structure. NEP89 quenched the two films, and PET-MAD relaxed them, and then, with every mass set to 25 u, melted the middle of the stack at 5000 K, held it at 3200 K for 4.5 ps, cooled it to 1400 K in 9 ps and then to 100 K, and relaxed it. r²SCAN at 500 eV (PAW, Γ point, dipole correction) then relaxed it for up to 12 steps, towards 0.12 eV/Å. Atoms tagged 0 stayed where the potentials put them, and those tagged 2 moved as one body. The undoped stacks' and crystalline oxides' values were calculated beforehand in the DFT code, with the same PAW files. A threshold shift is the vacuum step of a blank, which is the same stack with a layer of HfO₂, less this stack's.", "check_against_measurements": "This method missed its check: for six elements, differences between mean shifts were 0.32 V off, where 0.25 was allowed and predicting no change gives 0.44. That supports a large change's direction, and not its size. The other quantities are unchecked. No measured shift was compared for Li. No measured shift was compared for Mo.", "limits": "There is no silicon channel, gate metal or fixed charge, and the layer was put at the interface by hand. The potentials have no explicit long-range electrostatics. PET-MAD's energies favour large dipoles more than r²SCAN's do, so it probably exaggerates differences between layers. The slab's free faces can set its gap. The melt's height is fixed by an assumed volume for each oxide, which the added thickness mostly repeats.", "note": "This is one small glass. Its step scatters from glass to glass by 0.6 to 1.2 V, depending on the layer, so only the mean of many is a prediction. A state's shares are as the DFT code divides it among the atoms, and another division would give other shares.", "zero_of_the_shifts": "The blank only adds HfO₂ to HfO₂, which should shift nothing, yet its vacuum step lies 0.26 ± 0.05 V from that of the stack with no layer, for an unknown cause. So the zero of these shifts is unsure by about that much, and those from the blank were mostly more negative than the measured ones.", "threshold_shift_of_all_cells_V": {"mean": -0.818, "standard_error": 0.082, "cells": 128, "mean_from_the_stack_with_no_layer": -0.553}, "r2SCAN": {"vacuum_step_hafnia_less_silica_eV": -0.521, "slab_gap_eV": 1.856, "highest_filled_state_shares": {"O": 0.94, "Si": 0.05, "Hf": 0.0, "Mo": 0.0, "Li": 0.02}, "lowest_empty_state_shares": {"O": 0.39, "Si": 0.0, "Hf": 0.03, "Mo": 0.57, "Li": 0.01}, "threshold_shift_V": -0.026, "largest_force_left_eV_per_angstrom": 0.097, "dopants": {"Li": {"effective_coordination_number": 3.12, "oxygen_bond_angstrom": 1.918, "share_of_its_oxygens_on_Si": 0.22, "share_of_its_oxygens_on_Hf": 0.72}, "Mo": {"effective_coordination_number": 3.96, "oxygen_bond_angstrom": 1.786, "share_of_its_oxygens_on_Si": 0.0, "share_of_its_oxygens_on_Hf": 0.75}}, "Si_O_Si_bridges": 44, "oxygens_on_one_Si": 7, "O_O_bonds": 0}, "structure_from_the_learned_potentials": {"cell_angstrom": [10.5, 10.5, 28.0], "elements": "O O Si Si O O O O O Si O O O Si Si Si O O Si O Si O O Si O Si O Si O O O O O O O Si Si O Si O Si Si Si O O O Si Si O Si O O O O Si O O Si O O O O O O Si O O O O O Si O Hf O O O O Hf Hf Hf O O O O O Hf O Hf O Hf O O O O Hf Hf O O Hf O O O Hf Hf Hf O O O O Hf O O Hf O O Hf Hf O O O O O O O O Hf O Hf O O O O Hf O O O Hf Hf O Hf O O Hf O O O Mo Li O Li O Li O Li Li Li O O O Mo O", "tags": "01011100010100111110101100111011011000000010000101000001101110110101001122121222111121212111222212121112122211222112112212211112111212212221121211111111111111111", "positions_angstrom": [[4.548, 9.423, 6.086], [9.916, 3.517, 9.205], [1.286, 8.733, 8.695], [0.721, 2.396, 9.647], [3.598, 5.74, 17.696], [2.128, 10.442, 12.261], [8.358, 1.677, 8.256], [8.595, 7.397, 7.55], [8.01, 4.345, 7.361], [4.396, 5.485, 9.9], [7.079, 8.586, 5.597], [0.399, 1.366, 10.806], [4.397, 6.359, 8.473], [4.321, 5.8, 6.977], [5.938, 9.042, 12.824], [3.592, 0.71, 12.157], [8.866, 8.515, 9.898], [2.686, 3.886, 15.093], [9.375, 4.735, 10.45], [0.946, 1.65, 8.238], [9.345, 7.317, 8.976], [2.76, 8.645, 8.008], [5.948, 1.546, 9.481], [2.955, 5.093, 13.974], [8.089, 6.135, 5.37], [7.242, 4.876, 6.017], [7.29, 8.928, 11.936], [4.494, 2.268, 9.533], [3.484, 1.821, 13.31], [6.336, 0.711, 5.114], [4.876, 10.225, 12.404], [2.915, 5.742, 10.551], [6.229, 2.314, 7.154], [5.098, 7.66, 12.803], [1.015, 8.327, 16.824], [0.662, 1.818, 6.628], [0.393, 9.435, 6.02], [3.767, 2.085, 8.088], [6.037, 2.273, 5.556], [2.039, 2.406, 6.052], [8.977, 3.139, 7.825], [6.831, 1.205, 8.154], [0.814, 10.354, 11.308], [0.237, 0.528, 5.722], [6.647, 10.227, 7.533], [4.456, 2.57, 5.415], [3.451, 2.866, 6.671], [8.511, 9.601, 11.069], [1.895, 8.942, 5.579], [1.763, 4.81, 11.176], [9.952, 2.892, 6.543], [6.951, 3.549, 5.045], [3.434, 4.455, 6.953], [9.718, 8.455, 5.427], [8.378, 7.651, 5.962], [4.621, 3.877, 9.719], [1.783, 3.451, 10.238], [3.227, 8.516, 6.434], [8.13, 0.51, 10.553], [7.791, 3.56, 15.496], [0.154, 1.611, 14.598], [3.613, 6.975, 6.106], [4.389, 5.106, 13.251], [5.516, 5.929, 10.965], [6.135, 9.835, 6.036], [8.769, 5.91, 9.563], [0.512, 7.299, 8.872], [9.985, 9.676, 11.916], [0.296, 9.447, 7.634], [5.799, 5.492, 6.41], [5.541, 6.1, 12.61], [1.393, 9.542, 10.043], [1.474, 0.214, 21.426], [5.309, 8.968, 20.947], [0.877, 7.263, 19.207], [0.106, 0.218, 22.899], [3.87, 8.435, 17.479], [9.311, 1.964, 22.526], [1.474, 7.214, 21.425], [9.311, 8.963, 22.529], [9.882, 9.36, 14.8], [1.216, 3.638, 19.247], [1.375, 2.416, 16.977], [1.144, 5.533, 16.848], [5.354, 7.217, 22.905], [0.139, 9.088, 18.828], [8.166, 0.214, 22.954], [5.264, 5.434, 18.804], [2.586, 1.964, 21.142], [2.54, 3.949, 17.722], [6.868, 5.711, 13.372], [5.365, 1.646, 15.061], [0.107, 7.217, 22.899], [8.166, 3.715, 22.953], [4.059, 8.963, 22.53], [6.723, 7.214, 21.431], [2.296, 0.116, 15.521], [0.059, 5.47, 20.941], [5.349, 9.097, 18.666], [7.834, 1.965, 21.142], [3.975, 2.553, 17.061], [9.068, 8.498, 17.641], [5.084, 2.016, 18.774], [1.474, 3.714, 21.425], [7.924, 8.842, 15.632], [8.165, 7.214, 22.955], [5.354, 0.216, 22.903], [7.835, 5.465, 21.142], [6.729, 9.409, 17.187], [3.302, 1.937, 15.27], [7.837, 8.964, 21.143], [5.355, 3.716, 22.905], [4.058, 5.464, 22.531], [8.539, 6.932, 15.564], [3.98, 3.736, 19.189], [4.059, 1.963, 22.532], [8.004, 0.518, 17.949], [6.074, 7.241, 19.252], [0.06, 8.969, 20.942], [5.308, 5.469, 20.947], [8.126, 0.567, 15.734], [0.106, 3.716, 22.897], [2.914, 3.715, 22.953], [6.639, 2.029, 17.371], [4.174, 0.288, 18.664], [0.315, 1.814, 18.748], [6.585, 3.795, 19.296], [6.723, 0.213, 21.431], [6.578, 0.306, 19.339], [6.319, 5.238, 17.112], [9.142, 5.305, 18.006], [2.914, 0.214, 22.953], [2.601, 7.12, 16.625], [0.059, 1.969, 20.94], [2.587, 8.965, 21.139], [1.457, 0.135, 19.196], [9.31, 5.464, 22.527], [6.722, 3.715, 21.431], [5.308, 1.97, 20.947], [7.745, 3.934, 17.631], [6.52, 9.2, 14.342], [2.913, 7.214, 22.952], [9.948, 6.765, 16.961], [2.586, 5.465, 21.14], [8.497, 3.853, 11.376], [0.253, 5.34, 11.015], [0.446, 0.135, 15.439], [0.188, 5.358, 19.184], [3.704, 1.465, 10.704], [2.797, 10.093, 17.722], [7.445, 1.995, 13.356], [7.016, 5.681, 15.233], [9.362, 0.195, 19.336], [7.876, 2.055, 11.35], [0.671, 3.413, 15.515], [7.871, 4.281, 13.011], [10.368, 0.275, 17.119], [2.764, 6.503, 14.744], [9.066, 2.392, 17.996], [7.103, 1.93, 15.037], [1.901, 4.688, 12.784]]}, "structure_after_r2SCAN": {"cell_angstrom": [10.5, 10.5, 28.0], "elements": "O O Si Si O O O O O Si O O O Si Si Si O O Si O Si O O Si O Si O Si O O O O O O O Si Si O Si O Si Si Si O O O Si Si O Si O O O O Si O O Si O O O O O O Si O O O O O Si O Hf O O O O Hf Hf Hf O O O O O Hf O Hf O Hf O O O O Hf Hf O O Hf O O O Hf Hf Hf O O O O Hf O O Hf O O Hf Hf O O O O O O O O Hf O Hf O O O O Hf O O O Hf Hf O Hf O O Hf O O O Mo Li O Li O Li O Li Li Li O O O Mo O", "tags": "01011100010100111110101100111011011000000010000101000001101110110101001122121222111121212111222212121112122211222112112212211112111212212221121211111111111111111", "positions_angstrom": [[4.548, 9.423, 6.086], [9.922, 3.518, 9.193], [1.286, 8.733, 8.695], [0.726, 2.41, 9.641], [3.776, 6.046, 17.501], [2.142, 10.479, 12.271], [8.358, 1.677, 8.256], [8.595, 7.397, 7.55], [8.01, 4.345, 7.361], [4.383, 5.508, 9.892], [7.079, 8.586, 5.597], [0.424, 1.38, 10.8], [4.397, 6.359, 8.473], [4.321, 5.8, 6.977], [5.958, 9.122, 12.824], [3.597, 0.776, 12.182], [8.874, 8.494, 9.916], [2.752, 4.1, 15.057], [9.343, 4.72, 10.439], [0.946, 1.65, 8.238], [9.346, 7.313, 8.976], [2.76, 8.645, 8.008], [5.952, 1.58, 9.48], [3.036, 5.249, 13.908], [8.089, 6.135, 5.37], [7.242, 4.876, 6.017], [7.295, 9.007, 11.918], [4.487, 2.29, 9.535], [3.491, 1.918, 13.3], [6.336, 0.711, 5.114], [4.884, 10.298, 12.416], [2.888, 5.771, 10.501], [6.229, 2.314, 7.154], [5.13, 7.734, 12.772], [1.179, 8.694, 16.636], [0.662, 1.818, 6.628], [0.393, 9.435, 6.02], [3.767, 2.085, 8.088], [6.037, 2.273, 5.556], [2.039, 2.406, 6.052], [8.977, 3.139, 7.825], [6.831, 1.205, 8.154], [0.835, 10.373, 11.307], [0.237, 0.528, 5.722], [6.647, 10.227, 7.533], [4.456, 2.57, 5.415], [3.451, 2.866, 6.671], [8.531, 9.626, 11.046], [1.895, 8.942, 5.579], [1.754, 4.839, 11.156], [9.952, 2.892, 6.543], [6.951, 3.549, 5.045], [3.434, 4.455, 6.953], [9.718, 8.455, 5.427], [8.378, 7.651, 5.962], [4.616, 3.897, 9.73], [1.782, 3.474, 10.223], [3.227, 8.516, 6.434], [8.158, 0.518, 10.474], [7.798, 3.76, 15.312], [0.589, 1.65, 14.512], [3.613, 6.975, 6.106], [4.482, 5.181, 13.209], [5.514, 6.002, 10.913], [6.135, 9.835, 6.036], [8.78, 5.898, 9.537], [0.512, 7.299, 8.872], [9.994, 9.704, 11.894], [0.296, 9.447, 7.634], [5.799, 5.492, 6.41], [5.607, 6.192, 12.547], [1.407, 9.547, 10.043], [1.607, 0.536, 21.286], [5.442, 9.29, 20.807], [0.726, 7.523, 18.926], [0.238, 0.539, 22.759], [3.978, 8.691, 17.428], [9.444, 2.285, 22.386], [1.606, 7.536, 21.285], [9.444, 9.284, 22.389], [10.012, 9.519, 14.697], [1.352, 3.952, 19.099], [1.585, 2.652, 16.878], [1.313, 5.894, 16.761], [5.487, 7.539, 22.765], [0.223, 9.449, 18.703], [8.299, 0.535, 22.814], [5.424, 5.747, 18.642], [2.719, 2.286, 21.002], [2.703, 4.267, 17.575], [6.981, 5.826, 13.228], [5.388, 1.696, 15.038], [0.239, 7.538, 22.759], [8.298, 4.036, 22.813], [4.191, 9.284, 22.39], [6.855, 7.536, 21.291], [2.562, 0.212, 15.582], [0.192, 5.791, 20.802], [5.472, 9.398, 18.543], [7.967, 2.286, 21.003], [4.155, 2.894, 16.929], [9.184, 8.877, 17.48], [5.214, 2.324, 18.636], [1.606, 4.036, 21.285], [8.06, 9.037, 15.55], [8.298, 7.535, 22.816], [5.487, 0.538, 22.764], [7.968, 5.787, 21.002], [6.835, 9.676, 17.078], [3.339, 2.098, 15.274], [7.969, 9.285, 21.003], [5.487, 4.037, 22.765], [4.191, 5.785, 22.391], [8.693, 7.155, 15.544], [4.119, 4.067, 19.055], [4.192, 2.284, 22.392], [8.129, 0.781, 17.803], [6.229, 7.548, 19.124], [0.192, 9.29, 20.802], [5.441, 5.79, 20.808], [8.221, 0.785, 15.579], [0.238, 4.037, 22.757], [3.046, 4.036, 22.813], [6.769, 2.284, 17.212], [4.302, 0.603, 18.527], [0.45, 2.139, 18.601], [6.737, 4.091, 19.132], [6.856, 0.535, 21.292], [6.714, 0.619, 19.204], [6.481, 5.546, 16.96], [9.281, 5.511, 17.887], [3.047, 0.535, 22.814], [2.745, 7.414, 16.442], [0.192, 2.29, 20.8], [2.72, 9.286, 20.999], [1.582, 0.448, 19.066], [9.443, 5.786, 22.387], [6.855, 4.036, 21.291], [5.44, 2.291, 20.807], [7.863, 4.19, 17.438], [6.557, 9.287, 14.325], [3.046, 7.535, 22.812], [10.108, 7.044, 16.99], [2.719, 5.786, 21.001], [8.414, 3.827, 11.296], [0.213, 5.296, 11.048], [0.694, 0.151, 15.395], [0.281, 5.569, 19.066], [3.7, 1.493, 10.705], [2.933, 10.338, 17.622], [7.358, 2.129, 13.245], [7.223, 5.913, 15.07], [9.479, 0.533, 19.214], [7.701, 2.051, 11.253], [0.782, 3.459, 15.312], [7.786, 4.227, 12.957], [10.512, 0.556, 16.978], [2.868, 6.71, 14.587], [9.216, 2.655, 17.774], [7.102, 2.09, 14.952], [1.963, 4.786, 12.753]]}, "run_times": ["melt and quench of 2 cells with the learned potential PET-MAD, 64 runs (161 atoms): 2,026 to 5,312 s each on 4 vCPUs (AMD EPYC, Intel Xeon).", "r²SCAN relaxation, 128 runs (161 atoms): 101 to 1,311 s each on 16 vCPUs (AMD EPYC, Intel Xeon).", "HSE06 single point, 4 runs (161 atoms): 416 to 1,036 s each on 16 vCPUs (AMD EPYC, Intel Xeon)."]}